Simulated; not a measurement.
{"formula": "Ba3Sr9Al4O16F4", "space_group": "P422", "property": "electric field gradients and quadrupole couplings", "method": {"name": "r²SCAN", "program": "dft", "known_error": "In our tests on 74 crystals, 83 quadrupole couplings of various elements lay typically 10% from the measured ones, and within 25% four times in five, though small ones can be far off."}, "notes": ["The gradients are for atoms at rest. Vzz is the tensor's principal value of largest size. A coupling is the size of eQVzz/h, for the isotope's tabulated quadrupole moment Q (Stone, IAEA, INDC(NDS)-0833, 2021). A site's number counts its element's sites in the structure's order.", "The remaining notes are on the crystal's structure and ground state.", "The gap in r²SCAN is typically 20 to 30% too narrow, by our tests."], "values": {"sites": {"Ba1": {"Vzz_1e21_V_per_m2": 7.95, "asymmetry": 0.0, "isotope": "137Ba", "quadrupole_coupling_size_MHz": 45.4, "highest_NQR_line_MHz": 22.7}, "Ba2": {"Vzz_1e21_V_per_m2": 6.82, "asymmetry": 0.0, "isotope": "137Ba", "quadrupole_coupling_size_MHz": 38.9, "highest_NQR_line_MHz": 19.5}, "Ba3": {"Vzz_1e21_V_per_m2": 10.6, "asymmetry": 0.0, "isotope": "137Ba", "quadrupole_coupling_size_MHz": 60.3, "highest_NQR_line_MHz": 30.1}, "Sr1": {"Vzz_1e21_V_per_m2": 3.3, "asymmetry": 0.0, "isotope": "87Sr", "quadrupole_coupling_size_MHz": 24.3, "highest_NQR_line_MHz": 4.05}, "Sr2": {"Vzz_1e21_V_per_m2": 3.72, "asymmetry": 0.49, "isotope": "87Sr", "quadrupole_coupling_size_MHz": 27.4, "highest_NQR_line_MHz": 4.48}, "Al1": {"Vzz_1e21_V_per_m2": -1.78, "asymmetry": 0.07, "Vzz_axis": "along c", "isotope": "27Al", "quadrupole_coupling_size_MHz": 6.31, "highest_NQR_line_MHz": 1.89}, "Al2": {"Vzz_1e21_V_per_m2": -1.63, "asymmetry": 0.34, "Vzz_axis": "along c", "isotope": "27Al", "quadrupole_coupling_size_MHz": 5.78, "highest_NQR_line_MHz": 1.7}, "O1": {"Vzz_1e21_V_per_m2": -2.18, "asymmetry": 0.28, "isotope": "17O", "quadrupole_coupling_size_MHz": 1.35, "highest_NQR_line_MHz": 0.4}, "O2": {"Vzz_1e21_V_per_m2": -2.08, "asymmetry": 0.06, "isotope": "17O", "quadrupole_coupling_size_MHz": 1.29, "highest_NQR_line_MHz": 0.386}, "F1": {"Vzz_1e21_V_per_m2": -0.21, "asymmetry": 0.0}, "F2": {"Vzz_1e21_V_per_m2": 0.39, "asymmetry": 0.0}}}, "structure": {"cell": {"a": 6.868, "c": 11.187}, "sites": [["Ba", "1a", 0, 0, 0], ["Ba", "1b", 0, 0, 0.5], ["Ba", "1c", 0.5, 0.5, 0], ["Sr", "1d", 0.5, 0.5, 0.5], ["Sr", "8p", 0.1694, 0.3322, 0.2512], ["Al", "2e", 0.5, 0, 0], ["Al", "2f", 0.5, 0, 0.5], ["O", "8p", 0.1396, 0.3616, 0.8963], ["O", "8p", 0.1429, 0.3633, 0.6024], ["F", "2g", 0, 0, 0.2515], ["F", "2h", 0.5, 0.5, 0.2567]], "relaxed_in": "r²SCAN", "starting_structure": "a calculated one from the Materials Project"}, "ground_state": {"method": "r²SCAN", "program": "dft", "energy_above_hull_meV_per_atom": 0, "magnetic_order": "none"}, "notes_on_the_results": {"notes": ["By Löwdin's projections, Al1's p orbital along the axis of Vzz holds 0.46 electrons, and the two across it 0.44 each on average; Al2's p orbital along the axis of Vzz holds 0.46 electrons, and the two across it 0.44 each on average. These counts move charge from anions to cations, so they compare only between sites with like neighbours, and to about 0.03 electron. In our tests an imbalance of under 0.2 electron followed the gradient poorly."]}, "run_times": {"this_property": ["r²SCAN single point with electric field gradients (36 atoms, 72 k-points): 17 s on 16 vCPUs (AMD EPYC).", "r²SCAN single point (36 atoms, 72 k-points): 24 s on 16 vCPUs (AMD EPYC).", "Together these used 11 vCPU-minutes."]}}